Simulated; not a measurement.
{"formula": "K2ZnO2", "space_group": "Ibam", "property": "lattice thermal conductivity", "of": {"temperature_K": 600}, "method": {"name": "the phonons' Boltzmann equation by relaxation times, with three-phonon and isotope scattering, and wave-like tunnelling between branches, on forces from r²SCAN", "program": "The DFT code and phono3py 4.13, with our own scripts for the force constants", "known_error": "In our tests near 300 K, some in PBEsol, crystals that were too anharmonic for this method or had imaginary modes came out at 0.3 to 4 times the measured value."}, "notes": ["The crystal is taken as perfectly ordered, and any mixing of its elements on one kind of site, as in a solid solution, would usually lower the conductivity, and greatly if their masses differ widely.", "Wavevectors q are in the reciprocal axes of the conventional cell. After ≡ comes the shortest equivalent one.", "The remaining notes are on the crystal's structure and ground state.", "The gap in r²SCAN is typically 20 to 30% too narrow, by our tests."], "caution": "Some of these results are doubtful; see the notes after them.", "values": {"conductivity_W_per_m_K": null}, "structure": {"cell": {"a": 5.952, "b": 10.438, "c": 5.373}, "sites": [["K", "8j", 0.1372, 0.3475, 0], ["Zn", "4a", 0, 0, 0.25], ["O", "8j", 0.1854, 0.0957, 0]], "relaxed_in": "r²SCAN", "starting_structure": "a calculated one from the Materials Project"}, "ground_state": {"method": "r²SCAN", "program": "dft", "energy_above_hull_meV_per_atom": 0, "magnetic_order": "none"}, "notes_on_the_results": {"notes": ["The conductivity isn't settled, since the fitted force constants give imaginary phonons, among them one of 8i cm⁻¹ at the zone-boundary point q = (0, 0, 1) ≡ (0, 1, 0) (in the Brillouin zone of Ibam), moving the atoms mostly along c, with 88% of its kinetic energy on K and 11% on Zn, which may be the fit's error or a real instability.", "With the imaginary modes simply left out, phono3py gives 0.93 W/(m K) at 600 K, as a mean over directions, with principal values from 0.64 to 1.2. That is by relaxation times and tunnelling, and without four-phonon scattering. It may be far off, and counts as no value. In our test in DFT, five real crystals with modes of up to 110i cm⁻¹ came out at 0.3 to 1.9 times their measured conductivities.", "A separate calculation of its harmonic spectrum, by frozen waves, found no imaginary mode at its own wavevectors."]}, "run_times": {"this_property": ["Drawing of randomly displaced supercells: 1 s on 4 vCPUs (AMD EPYC).", "r²SCAN single point, 128 runs: from 9 s (30 atoms, 4 k-points) to 31 s (30 atoms, 18 k-points) on 4 vCPUs (AMD EPYC), summing to 42 min.", "r²SCAN single point, 4 runs (50 atoms): from 11 s (2×2×2 k-mesh) to 14 s (9 k-points) on 16 vCPUs (AMD EPYC), summing to 48 s.", "r²SCAN DFPT permittivity and Born charges with their ground state (10 atoms, 96 k-points, further k-points of its own for the field's response): 10 s on 16 vCPUs (AMD EPYC).", "phono3py, harmonic phonons, after a fit of force constants to given forces (10 atoms, 990 q-points): 35 s on 16 vCPUs (Intel Xeon).", "phono3py, phonon Boltzmann transport by relaxation times with three-phonon scattering, after a fit of force constants to given forces (10 atoms, 990 q-points): 3.2 min on 16 vCPUs (AMD EPYC).", "Together these used 4.0 vCPU-hours."]}}